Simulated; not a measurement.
{"formula": "SrRhAsO6", "space_group": "P312", "property": "orbital make-up of the electronic states", "method": {"name": "r²SCAN, with Löwdin's projections of the states", "program": "our DFT code", "known_error": "In our tests on 61 crystals, our DFT code and VASP agreed within 0.05 eV on a centre and 1 point on a share nine times in ten, but another choice of orbitals often changes a share by 10 to 60% of itself, and typically moves a centre by 0.1 eV, or by 0.3 for an early metal's d and 0.7 for a metal's p."}, "notes": ["Our DFT code projects the states on free atoms' orbitals, made orthogonal by Löwdin's method, and our own script averages over energy, so counts and shares are approximate.", "A shell's centre is the mean energy of the middle 80% of its filled states, over all its element's atoms, and its marks are the means around their 10% and 90% points. Its count includes its share of the bonds, so a formally empty shell has one too.", "What a shell has below the lowest energy that is counted, as in the 2s bands of N, O and F, is left out, so its count can be short.", "Energies are from the valence-band top, and states are counted down to −12 eV, or −17 for As 4s. A shell may have gaps between its marks, so its centre is a mean and needn't be a level. Weight in a distant band can pull a mark far out, and the centre too.", "The shares of the highest filled and the lowest empty state are means over any states that are degenerate with them. Those within 0.3 eV can differ, since a flatter band nearby can outweigh that state.", "The rest of the states lies in shells that aren't named, such as most elements' outer s, or in no orbital, as between the atoms. Most metals' empty p shells aren't projected on, so their neighbours' counts and shares take in part of that weight.", "The empty d shell of Sr is projected on for the shares, and not for the counts.", "The d shell of Sr is wide enough to take in part of the neighbours' states, so its weight in the filled states can be too high.", "The remaining notes are on the crystal's structure and ground state.", "r²SCAN can choose the wrong magnetic order, or give one to a crystal that really has none."], "caution": "The crystal's structure or ground state is in some doubt; see the notes after the results.", "structure": {"cell": {"a": 5.034, "c": 5.398}, "sites": [["Sr", "1a", 0, 0, 0], ["Rh", "1d", "1/3", "2/3", 0.5], ["As", "1f", "2/3", "1/3", 0.5], ["O", "6l", 0.3897, 0.0164, 0.3043]], "relaxed_in": "r²SCAN", "starting_structure": "a calculated one from the Alexandria database"}, "values": {"filled_shells": {"Rh 4d": {"electrons_per_atom": 6.7, "centre_eV": -4.15, "lower_mark_eV": -6.8, "upper_mark_eV": -0.6}, "As 4s": {"electrons_per_atom": 0.7, "centre_eV": -9.61, "lower_mark_eV": -9.9, "upper_mark_eV": -6.2}, "As 4p": {"electrons_per_atom": 1.1, "centre_eV": -5.94, "lower_mark_eV": -7.1, "upper_mark_eV": -3.2}, "O 2p": {"electrons_per_atom": 4.9, "centre_eV": -3.32, "lower_mark_eV": -6.6, "upper_mark_eV": -1.3}}, "shares_within_0.3_eV_of_the_valence_band_top_percent": {"O 2p": 52, "Rh 4d": 44, "Sr 4d": 1, "As 4p": 1, "As 4s": 1, "the rest": 2}, "shares_within_0.3_eV_of_the_conduction_band_bottom_percent": {"Rh 4d": 51, "O 2p": 44, "Sr 4d": 1, "As 4p": 1, "the rest": 3}, "shares_of_the_highest_filled_state_percent": {"O 2p": 57, "Rh 4d": 40, "As 4p": 1, "Sr 4d": 1, "the rest": 1}, "shares_of_the_lowest_empty_state_percent": {"Rh 4d": 59, "O 2p": 36, "Sr 4d": 1, "the rest": 4}}, "ground_state": {"method": "r²SCAN", "program": "our DFT code", "energy_above_hull_meV_per_atom": 89, "magnetic_order": "antiferromagnetic"}, "notes_on_the_results": {"notes": ["The remaining notes are on the crystal's structure and ground state.", "Without a U, the gap in r²SCAN of a compound with moments on an open d shell can be several times too narrow.", "The ground state leaves out spin–orbit coupling, which is strong on Rh, and can change or remove the moments, and with them the order and any gap."]}, "run_times": {"this_property": ["Our DFT code, r²SCAN single point with density of states, 2 runs (18 atoms, 147 k-points, 1,014-point k-mesh for the density of states, spin-polarised): 37 s each on 16 vCPUs (AMD EPYC).", "Of these, the runs added for the analysis of the shells (methods run: r²SCAN) used 9.9 vCPU-minutes.", "Of these, the runs added for the analysis of the band edges (methods run: r²SCAN) used 9.9 vCPU-minutes.", "A calculation may also rest on runs that weren't added for it."]}}